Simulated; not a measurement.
{"property": "migration barrier, by several methods", "host": "In2O3", "host_structure": "bixbyite", "defect": "interstitial He", "charge": 0, "unpaired_electrons": 0, "definition": "The highest point of the lowest path that was found on which the guest can travel without end in at least one direction, counted from the defect's lowest form (a form is a relaxed local minimum), at a fixed charge and spin. As for diffusion in equilibrium, the path needn't pass through that form, though a guest that starts there has to get out of it first. The guest may take a host atom's site while that atom stays beside it (within 3.3 Å for the lowest form, unless the path has a lower one, and about 4.7 Å on the way, or 0.3 Å more in the larger cell). It leaves out the energy to form the defect, and any trapping at others. That path is r²SCAN's, for travel in all three dimensions. Only this charge was tried. It needn't be the stable one at a given Fermi level.", "in_every_method": "The structures are r²SCAN's, in fixed supercells on the host's r²SCAN lattice, and the other methods' values are at those. A method shares the doubts of those that it builds on. There is no zero-point, thermal or spin–orbit term, and the two functionals have no added dispersion term. The values are for supercells with no spin polarisation, and a state with opposite moments on two parts of the defect can be lower.", "check_against_measurements": "The only measured barriers of interstitials in oxides were of H, Li and He in TiO₂, SnO₂ and In₂O₃. The methods agreed far better with each other than with those. The search can miss a lower form or path, which no later method would mend, and a measured barrier can include trapping or be along a harder direction.", "methods": [{"method": "r²SCAN", "program": "dft", "how": "Plane-wave PAW DFT, on the host's r²SCAN lattice, with the supercell fixed and all atoms free. Forms were relaxed from many starts and joined by climbing-image elastic bands, in r²SCAN at 420 eV, in 80 sites with one mean-value k-point. The search then went on from its low forms and hops in 320 sites with one mean-value k-point. In all it took 76 relaxations and 22 bands in r²SCAN. r²SCAN's barrier is from single points on the deciding structures, at 520 eV with 2×2×2 k-points. Those runs were made earlier, and aren't among the times below.", "known_error": "It missed 5 measured barriers in oxides by 0.42 eV on average (at worst 1.16 too low).", "barrier_eV": 0.96}, {"method": "HSE06", "program": "dft", "how": "r²SCAN's value, plus the change from r²SCAN to HSE06 in self-consistent single points, in 80 sites at 520 eV with one mean-value k-point.", "known_error": "It missed 5 measured barriers in oxides by 0.44 eV on average (at worst 1.17 too low).", "barrier_eV": 0.92}, {"method": "RPA+ on r²SCAN's orbitals", "program": "dft", "how": "r²SCAN's value, plus the change from r²SCAN to exact exchange with random-phase correlation and a local short-range correction, evaluated once on r²SCAN's orbitals. That is for the whole cell of 80 sites at 500 eV, without the cores' correlation, at the one k-point (½, ½, 0).", "known_error": "It missed 5 measured barriers in oxides by 0.47 eV on average (at worst 1.16 too low). Another k-point moved its change by up to 0.24 eV in a test with a small gap, and by 0.03 or less in four others.", "barrier_eV": 0.97, "each_run_with_its_scf": ["19.4 minutes on 32 vCPUs, with 20 GiB", "23.3 minutes on 32 vCPUs, with 20 GiB"]}, {"method": "RPA+ on HSE06's orbitals", "program": "dft", "how": "HSE06's value, plus the change from HSE06 to exact exchange with random-phase correlation and a local short-range correction, evaluated once on HSE06's orbitals. That is for the whole cell of 80 sites at 500 eV, without the cores' correlation, at the one k-point (½, ½, 0).", "known_error": "It missed 5 measured barriers in oxides by 0.47 eV on average (at worst 1.16 too low). Other k-points moved its change by up to 0.05 eV in five hops in Si and Ge.", "barrier_eV": 0.96, "each_run_with_its_scf": ["24.8 minutes on 32 vCPUs, with 26 GiB", "39.5 minutes on 32 vCPUs, with 26 GiB"]}, {"method": "CCSD(T) embedded in RPA+", "program": "dft", "how": "The value in RPA+ on HSE06's orbitals, plus the change when coupled cluster with singles, doubles and perturbative triples replaces it for 86 electrons on and around 1 He, 8 O and 2 In, in the same cell and at the same k-point. It keeps about 8 to 11 virtual natural orbitals for each occupied one, with an MP2 correction for more. The rest of the crystal stays in RPA+.", "known_error": "It missed 5 measured barriers in oxides by 0.46 eV on average (at worst 1.13 too low). A larger region or more virtual orbitals moved it by up to 0.03 eV in five simple closed-shell hops.", "barrier_eV": 0.96, "each_run_with_its_scf_and_rpa": ["157.1 minutes on 60 vCPUs, with 56 GiB", "130.2 minutes on 60 vCPUs, with 57 GiB"]}], "warnings_in_those_runs": {"correlation_precision": "With these settings, the correlated method runs partly below double precision."}, "structures": {"about": "r²SCAN's places in the smaller cell, in Å, of the atoms near the change, at the minimum and then at the saddle, where like atoms are paired by nearness. The saddle needn't lie beside the minimum, so the arrows needn't show a single hop, and an atom's periodic image may be nearer to the guest than the place that is shown. A star marks CCSD(T)'s region.", "unit_cell_ang": [[10.157, 0.0, 0.0], [0.0, 10.157, 0.0], [0.0, 0.0, 10.157]], "supercell_ang": [[0.0, 10.157, 0.0], [10.157, 0.0, 0.0], [0.0, 0.0, -10.157]], "atoms": ["He* 0.00 0.00 0.00 → -1.95 -2.00 -0.51", "O* -1.59 -1.20 1.14 → -1.56 -1.11 1.23", "O* -3.50 -1.19 -1.11 → -3.61 -1.13 -1.16", "O* -1.11 -3.50 -1.19 → -1.02 -3.63 -1.24", "In* 0.01 -2.55 0.36 → 0.05 -2.58 0.36", "In* -2.54 -2.53 -2.53 → -2.57 -2.58 -2.60", "O* 1.14 -1.59 -1.20 → 1.09 -1.58 -1.19", "O* -1.20 1.14 -1.59 → -1.21 1.09 -1.56", "O* 1.20 -1.14 1.59 → 1.20 -1.12 1.58", "O* -1.14 1.59 1.20 → -1.12 1.60 1.21", "O* 1.59 1.21 -1.14 → 1.56 1.19 -1.12", "In -2.56 0.36 0.01 → -2.57 0.37 0.02", "In 2.56 -0.35 -0.01 → 2.53 -0.34 0.00", "In -0.35 -0.01 2.56 → -0.34 0.02 2.56", "In 0.35 0.01 -2.56 → 0.33 -0.01 -2.53", "In -0.01 2.56 -0.35 → 0.00 2.53 -0.34", "In -2.54 -4.73 0.00 → -2.50 -4.75 -0.02", "O -3.88 -3.96 -1.57 → -3.86 -3.95 -1.57", "O -1.20 -3.96 1.58 → -1.18 -3.93 1.56", "O -3.97 -3.51 1.20 → -3.93 -3.48 1.17", "In -2.54 -2.54 2.54 → -2.53 -2.52 2.55", "O -1.19 -1.11 -3.50 → -1.22 -1.14 -3.48", "In -5.07 -2.54 -0.34 → -5.09 -2.52 -0.35"]}, "run_times": ["r²SCAN single point, in the DFT code, 2 runs (81 atoms): 11 s each on 16 vCPUs (AMD EPYC).", "HSE06 single point, in the DFT code, 2 runs (81 atoms): 81 s each on 16 vCPUs (AMD EPYC).", "RPA+ single point on r²SCAN's orbitals, in the DFT code, 2 runs (81 atoms): 1,167 to 1,401 s each on 32 vCPUs (AMD EPYC).", "RPA+ single point on HSE06's orbitals, in the DFT code, 2 runs (81 atoms): 1,490 to 2,369 s each on 32 vCPUs (AMD EPYC, Intel Xeon).", "CCSD(T) within RPA+ single point on HSE06's orbitals, in the DFT code, 2 runs (81 atoms): 7,815 to 9,429 s each on 60 vCPUs (Intel Xeon)."]}